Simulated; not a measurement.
{"formula": "SrPtAuBi2", "space_group": "P2_1/m", "property": "orbital make-up of the electronic states", "method": {"name": "r²SCAN+rVV10, with Löwdin's projections of the states", "program": "our DFT code", "known_error": "In our tests on 61 crystals, our DFT code and VASP agreed within 0.05 eV on a centre and 1 point on a share nine times in ten, but another choice of orbitals often changes a share by 10 to 60% of itself, and typically moves a centre by 0.1 eV, or by 0.3 for an early metal's d and 0.7 for a metal's p."}, "notes": ["Our DFT code projects the states on free atoms' orbitals, made orthogonal by Löwdin's method, and our own script averages over energy, so counts and shares are approximate.", "A shell's centre is the mean energy of the middle 80% of its filled states, over all its element's atoms, and its marks are the means around their 10% and 90% points. Its count includes its share of the bonds, so a formally empty shell has one too.", "Energies are from the Fermi level, and states are counted down to −12 eV, or −17 for Bi 6s and Bi 6p. A shell may have gaps between its marks, so its centre is a mean and needn't be a level. Weight in a distant band can pull a mark far out, and the centre too.", "Densities of states are of both spins, and are converged to about 5%, except beside narrow peaks and in dips. Those at the Fermi level are averaged over about 0.1 eV, so beside a steep edge they take in its tail.", "The rest of the states lies in shells that aren't named, such as most elements' outer s, or in no orbital, as between the atoms. Most metals' empty p shells aren't projected on, so their neighbours' counts and shares take in part of that weight.", "The empty d shell of Sr is projected on for the shares, and not for the counts.", "The d shell of Sr is wide enough to take in part of the neighbours' states, so its weight at the Fermi level can be too high.", "These states are calculated without spin–orbit coupling, which would split Au 5d, Bi 6p and Pt 5d."], "structure": {"cell": {"a": 4.983, "b": 4.782, "c": 11.008, "beta": 92.09}, "sites": [["Sr", "2e", 0.2112, 0.25, 0.2483], ["Pt", "2e", 0.2524, 0.25, 0.6227], ["Au", "2e", 0.8287, 0.25, 0.9993], ["Bi", "2e", 0.3209, 0.25, 0.8663], ["Bi", "2e", 0.7466, 0.25, 0.5044]], "relaxed_in": "r²SCAN+rVV10", "starting_structure": "a calculated one from the Open Quantum Materials Database"}, "values": {"filled_shells": {"Pt 5d": {"electrons_per_atom": 9.2, "centre_eV": -3.34, "lower_mark_eV": -4.8, "upper_mark_eV": -1.7}, "Au 5d": {"electrons_per_atom": 9.7, "centre_eV": -4.66, "lower_mark_eV": -5.7, "upper_mark_eV": -3.2}, "Bi 6s": {"electrons_per_atom": 1.8, "centre_eV": -11.2, "lower_mark_eV": -12.5, "upper_mark_eV": -4.7}, "Bi 6p": {"electrons_per_atom": 3.6, "centre_eV": -3.31, "lower_mark_eV": -6.0, "upper_mark_eV": -0.6}}, "states_at_the_fermi_level_per_eV_per_atom": 0.32, "mean_states_per_eV_per_atom_in_ranges_from_the_fermi_level": {"−1.5 to 0 eV": 0.49, "−0.3 to 0 eV": 0.38, "0 to 0.3 eV": 0.31, "0 to 1.5 eV": 0.29}, "shares_at_the_fermi_level_percent": {"Bi 6p": 49, "Pt 5d": 16, "Sr 4d": 13, "Au 5d": 5, "Bi 6s": 5, "the rest": 12}, "states_at_the_fermi_level_per_eV_per_atom_of_its_element": {"Sr 4d": 0.21, "Pt 5d": 0.25, "Au 5d": 0.075, "Bi 6s": 0.037, "Bi 6p": 0.4}}, "ground_state": {"method": "r²SCAN+rVV10", "program": "our DFT code", "energy_above_hull_meV_per_atom": 47, "magnetic_order": "none"}, "notes_on_the_results": {"notes": ["Within 1.5 eV of the Fermi level the density of states, per eV and atom and averaged over about 0.1 eV, is highest (0.61) at −0.90 eV. Within 1.5 eV of the Fermi level it is lowest (0.22) at +1.10 eV."]}, "run_times": {"this_property": ["Our DFT code, r²SCAN+rVV10 single point with density of states, 2 runs (10 atoms, 224 k-points, 1,092-point k-mesh for the density of states): 46 to 49 s each on 16 vCPUs (AMD EPYC).", "Of these, the runs added for the analysis of the shells (methods run: r²SCAN+rVV10) used 13 vCPU-minutes.", "Of these, the runs added for the analysis of the Fermi level (methods run: r²SCAN+rVV10) used 12 vCPU-minutes.", "A calculation may also rest on runs that weren't added for it."]}}